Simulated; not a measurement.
{"formula": "CsSbH2Cl8", "space_group": "P-1", "property": "Mössbauer parameters", "of": {"nucleus": "121Sb"}, "method": {"name": "r²SCAN+rVV10", "program": "dft", "known_error": "In our tests its isomer shifts missed 16 measured ones by 0.5 mm/s on average, and its quadrupole couplings missed 83 measured ones of various elements, three of them Sb's, by 10% in the median."}, "notes": ["The parameters are for atoms at rest. Velocities are for the γ ray of 37.13 keV. The coupling is eQVzz, for the ground level's tabulated quadrupole moment Q of −543 mb (Stone, IAEA, INDC(NDS)-0833, 2021).", "The isomer shift is against InSb, from the density at the nucleus by a straight line that is fitted to the measured shifts of 16 sites. In our tests that line put InSb itself at +0.47 mm/s, and not at zero. How well it ranks similar crystals hasn't been tested.", "Spin–orbit coupling is left out, which can move the gradients at and beside Sb. In our tests it moved some heavy elements' by next to nothing, and Bi's in Bi₂Se₃ by over half.", "Where the asymmetry is near 1, the signs and Vzz's axis say little.", "The remaining notes are on the crystal's structure and ground state.", "The gap of a halide in r²SCAN+rVV10 is typically 25 to 35% too narrow, by our tests."], "values": {"sites": {"Sb": {"isomer_shift_mm_per_s": 4.72, "quadrupole_coupling_mm_per_s": 1.32, "Vzz_1e21_V_per_m2": 3.01, "asymmetry": 0.97}}}, "structure": {"cell": {"a": 6.291, "b": 6.366, "c": 8.009, "alpha": 75.46, "beta": 82.4, "gamma": 81.78}, "sites": [["Cs", "1a", 0, 0, 0], ["Sb", "1g", 0, 0.5, 0.5], ["H", "2i", 0.3918, 0.1917, 0.2722], ["Cl", "2i", 0.1089, 0.5453, 0.7629], ["Cl", "2i", 0.2154, 0.1492, 0.5417], ["Cl", "2i", 0.3016, 0.6706, 0.3413], ["Cl", "2i", 0.4527, 0.2182, 0.1073]], "relaxed_in": "r²SCAN+rVV10", "starting_structure": "a calculated one from the Alexandria database"}, "ground_state": {"method": "r²SCAN+rVV10", "program": "dft", "energy_above_hull_meV_per_atom": 10, "magnetic_order": "none"}, "notes_on_the_results": {"notes": ["At Sb the asymmetry is so near 1 that the quadrupole coupling and Vzz have no sign.", "By Löwdin's projections, Sb's valence shell holds 1.27 s and 2.17 p electrons, of which the p orbital along the axis of Vzz holds 0.72 electrons, and the two across it 0.72 each on average. These counts move charge from anions to cations, so they compare only between sites with like neighbours, and to about 0.03 electron. In our tests an imbalance of under 0.2 electron followed the gradient poorly. In a few test crystals an s electron was worth about −19 mm/s of shift, and a p electron +1."]}, "run_times": {"this_property": ["r²SCAN+rVV10 single point with electric field gradients (12 atoms, 144 k-points): 6 s on 16 vCPUs (AMD EPYC).", "r²SCAN+rVV10 single point (12 atoms, 144 k-points): 10 s on 16 vCPUs (AMD EPYC).", "Together these used 4.3 vCPU-minutes."]}}